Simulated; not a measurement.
{"formula": "Cs2CeSnSe4", "space_group": "P2/m", "property": "Mössbauer parameters", "of": {"nucleus": "119Sn"}, "method": {"name": "r²SCAN+rVV10", "program": "dft", "known_error": "In our tests its isomer shifts missed 27 measured ones by 0.12 mm/s on average, and its splittings were typically a quarter off, and too large for tin(II)."}, "notes": ["The parameters are for atoms at rest. Velocities are for the γ ray of 23.87 keV. The splitting has the sign of eQVzz, for the excited level's tabulated quadrupole moment Q of −132 mb (Stone, IAEA, INDC(NDS)-0833, 2021).", "The isomer shift is against CaSnO₃ or SnO₂, from the density at the nucleus by a straight line that is fitted to the measured shifts of 27 sites. How well it ranks similar crystals hasn't been tested.", "Spin–orbit coupling is left out, which can move the gradients at and beside Ce and Sn. In our tests it moved some heavy elements' by next to nothing, and Bi's in Bi₂Se₃ by over half.", "The remaining notes are on the crystal's structure and ground state.", "r²SCAN leaves the 4f electron of trivalent Ce at the Fermi level, which can make an insulator a metal. A partly filled 4f shell has several states in r²SCAN, and a calculation can end in one that is up to 0.1 eV per atom above the lowest.", "The ground state's two gaps alone don't show whether spin–orbit coupling has inverted the bands.", "With spin–orbit coupling a gap in r²SCAN+rVV10 is usually too narrow, unless the bands are inverted, so it needn't be nearer the real one than the gap without."], "caution": "The crystal's structure or ground state is in some doubt; see the notes after the results.", "structure": {"cell": {"a": 7.569, "b": 4.33, "c": 8.55, "beta": 106.51}, "sites": [["Cs", "1a", 0, 0, 0], ["Cs", "1e", 0.5, 0.5, 0], ["Ce", "1f", 0, 0.5, 0.5], ["Sn", "1g", 0.5, 0, 0.5], ["Se", "2m", 0.2203, 0, 0.6859], ["Se", "2n", 0.2558, 0.5, 0.3132]], "relaxed_in": "r²SCAN+rVV10", "starting_structure": "a calculated one from the Alexandria database"}, "values": {"sites": {"Sn": {"isomer_shift_mm_per_s": 3.68, "quadrupole_splitting_mm_per_s": -0.15, "Vzz_1e21_V_per_m2": 1.82, "asymmetry": 0.22, "Vzz_axis": "at 14° to its shortest bond (to Se)"}}}, "ground_state": {"method": "r²SCAN+rVV10", "program": "dft", "energy_above_hull_meV_per_atom": 72, "magnetic_order": "none"}, "notes_on_the_results": {"notes": ["By Löwdin's projections, Sn's valence shell holds 1.85 s and 1.68 p electrons, of which the p orbital along the axis of Vzz holds 0.55 electrons, and the two across it 0.57 each on average. These counts move charge from anions to cations, so they compare only between sites with like neighbours, and to about 0.03 electron. In our tests an imbalance of under 0.2 electron followed the gradient poorly. In a few test crystals an s electron was worth about +3.6 mm/s of shift, and a p electron −0.4.", "The remaining notes are on the crystal's structure and ground state.", "In r²SCAN+rVV10, a gap as narrow as this crystal's is often half the real one, or less.", "Its Ce comes out tetravalent, with no moment, which is doubtful in a compound without N, O, F or Cl: in our tests Ce was trivalent in all 30 such compounds that had a gap and a measured structure, though most of their formulas ask for that. So the real crystal, if it exists, may have moments on Ce, and then a narrower gap or none, whatever the method's usual error."]}, "run_times": {"this_property": ["r²SCAN+rVV10 single point with electric field gradients (8 atoms, 144 k-points): 44 s on 4 vCPUs (Intel Xeon).", "r²SCAN+rVV10 single point (8 atoms, 144 k-points): 54 s on 4 vCPUs (Intel Xeon).", "Together these used 6.5 vCPU-minutes."]}}